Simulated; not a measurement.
{"formula": "MnNi", "space_group": "Pm-3m", "property": "surface energy and work function", "of": {"face": "(1 1 0)", "termination": "MnNi, with MnNi at 2.07 Å beneath it as cut"}, "method": {"name": "r²SCAN on a slab", "program": "dft", "known_error": "In our r²SCAN tests on four faces of Fe and Ni, work functions were 0.25 to 1.0 eV too low, and Fe's mean surface energy matched measurement; other magnets' are untested."}, "notes": ["The slab was started in the crystal's magnetic order, and no other was tried at the face.", "The surface stress is rough: in our test on one face of a metal, it went from 0.8 to 1.9 N/m with the mesh and the thickness.", "The moments are sizes, for each element's outermost atoms, however deep those lie. Each is within a sphere whose radius is about 0.4 of its atom's shortest bond, so a change in that bond at the face changes the value by that alone.", "The cut breaks 33.1 Mn–Ni (2.53 Å), 16.6 Mn–Mn (2.92 Å) and 16.6 Ni–Ni (2.92 Å) bonds per nm², for the two new faces together.", "The slab is bare and stoichiometric. A learned potential (PET-OMat) chose its cut and starting positions, from which r²SCAN relaxed it. A reconstruction may have been missed, and no other thickness was tried.", "The remaining notes are on the crystal's structure and ground state.", "r²SCAN can give a metal moments that are too large, or that the real one lacks, and can choose the wrong order.", "r²SCAN's large moments on Mn made several metals' volumes over 5% too large in our tests."], "structure": {"cell": {"a": 2.921}, "sites": [["Mn", "1a", 0, 0, 0], ["Ni", "1b", 0.5, 0.5, 0.5]], "relaxed_in": "r²SCAN", "starting_structure": "a calculated one from the Materials Project", "slab": {"atoms": 14, "thickness_A": 14.5, "surface_cell": {"a": 2.92, "b": 4.13, "gamma": 90.0}}}, "values": {"surface_energy_J_per_m2": 2.03, "work_function_eV": 4.59, "tensile_surface_stress_averaged_over_directions_N_per_m": 2.4, "outer_atoms_move_out_from_slab_middle_A": {"Mn": 0.05, "Ni": -0.17}, "moment_within_spheres_of_topmost_atoms_μB": {"Mn": 3.92, "Ni": 0.77}, "their_moment_within_spheres_in_the_crystal_μB": {"Mn": 3.78, "Ni": 1.02}}, "ground_state": {"method": "r²SCAN", "program": "dft", "energy_above_hull_meV_per_atom": 0, "magnetic_order": "ferromagnetic"}, "run_times": {"this_property": ["The learned potential PET-OMat, first guess at the structure, which DFT may not use (2 atoms): 7 s on 4 vCPUs (Intel Xeon).", "The learned potential PET-OMat, screening and relaxations of candidate slabs, 3 runs (at most 96 atoms): from 18 s to 31 s (both of those: 1 face) on 16 vCPUs, summing to 74 s.", "r²SCAN relaxation in a fixed cell, 4 runs (spin-polarised, cell with vacuum): from 51 s (10 atoms, 169 k-points, 3 steps) to 5.2 min (28 atoms, 54 k-points, 4 steps) on 16 vCPUs (AMD EPYC), summing to 9.1 min.", "r²SCAN single point, 4 runs (spin-polarised, cell with vacuum): from 46 s (10 atoms, 361 k-points) to 9.5 min (28 atoms, 112 k-points) on 16 vCPUs, summing to 14 min.", "r²SCAN single point, 4 runs (spin-polarised): from 17 s (2 atoms, 8,303 k-points) to 4.4 min (4 atoms, 4,368 k-points) on 4 vCPUs (AMD EPYC), summing to 6.3 min.", "Together these used 6.9 vCPU-hours.", "These runs were for 4 cuts of its faces together."]}}